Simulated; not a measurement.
{"formula": "Zr5Te", "space_group": "C2/m", "property": "electric field gradients and quadrupole couplings", "method": {"name": "r²SCAN", "program": "dft", "known_error": "In our tests on 74 crystals, 83 quadrupole couplings of various elements lay typically 10% from the measured ones, and within 25% four times in five, though small ones can be far off."}, "notes": ["The gradients are for atoms at rest. Vzz is the tensor's principal value of largest size. A coupling is the size of eQVzz/h, for the isotope's tabulated quadrupole moment Q (Stone, IAEA, INDC(NDS)-0833, 2021). A site's number counts its element's sites in the structure's order.", "Spin–orbit coupling is left out, which can move the gradients at and beside Te. In our tests it moved some heavy elements' by next to nothing, and Bi's in Bi₂Se₃ by over half."], "caution": "Some of these results are doubtful; see the notes after them.", "values": {"sites": {"Zr1": {"Vzz_1e21_V_per_m2": 13.3, "asymmetry": 0.35, "Vzz_axis": "along c (towards a neighbouring Te)", "isotope": "91Zr", "quadrupole_coupling_size_MHz": 56.8, "highest_NQR_line_MHz": 16.7}, "Zr2": {"Vzz_1e21_V_per_m2": -3.7, "asymmetry": 0.55, "Vzz_axis": "at 80° to its shortest bond (to Zr)", "isotope": "91Zr", "quadrupole_coupling_size_MHz": 15.7, "highest_NQR_line_MHz": 4.48}, "Zr3": {"Vzz_1e21_V_per_m2": 4.29, "asymmetry": 0.96, "Vzz_axis": "along a", "isotope": "91Zr", "quadrupole_coupling_size_MHz": 18.2, "highest_NQR_line_MHz": 4.86}, "Te": {"Vzz_1e21_V_per_m2": -10.5, "asymmetry": 0.32}}}, "structure": {"cell": {"a": 11.719, "b": 3.752, "c": 6.521, "beta": 106.7}, "sites": [["Zr", "2a", 0, 0, 0], ["Zr", "4i", 0.3305, 0, 0.1665], ["Zr", "4i", 0.3384, 0, 0.6739], ["Te", "2c", 0, 0, 0.5]], "relaxed_in": "r²SCAN", "starting_structure": "a calculated one from the Alexandria database"}, "ground_state": {"method": "r²SCAN", "program": "dft", "energy_above_hull_meV_per_atom": 132, "magnetic_order": "none"}, "notes_on_the_results": {"notes": ["At Te, a coarser mesh of k-points may change the gradient by up to a quarter, or by 0.04 × 10²¹ V/m² where it is small.", "Where the asymmetry is near 1, Vzz's sign and axis say little."]}, "run_times": {"this_property": ["r²SCAN single point with electric field gradients, 2 runs (6 atoms): 16 s (1,470 k-points) and 26 s (3,159 k-points) on 16 vCPUs (AMD EPYC)."]}}